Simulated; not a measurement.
{"formula": "CaLaY2Fe", "space_group": "P4/mmm", "property": "Bader charges", "method": {"name": "r²SCAN, with Bader's analysis of the density", "program": "our DFT code", "known_error": "In our tests on over 100 crystals, our DFT code's and VASP's mean charges of an element differed by 0.01 e in the median, and by about 0.3 e at most, in perchlorates, where our DFT code's match a calculation with all the electrons."}, "notes": ["Sites are numbered by element in the order of the structure's list, and are given only where an element's atoms differ by 0.05 e or more.", "A range is over the atoms of one site, which the magnetic order or its distortion makes unlike.", "A Bader charge is not an oxidation state: in a salt it's usually smaller, and in an alloy it also counts how the atoms share the space.", "Our own script averages the atoms' charges, and gives any maximum of the density on a bond between two like atoms of a non-metal or metalloid to those atoms.", "Electrons between the atoms, as in an electride, count as an atom's unless the density has a maximum there.", "The remaining notes are on the crystal's structure and ground state.", "r²SCAN puts the magnetic metals Cr, Fe and Co too low in energy beside many of their compounds, so one that has been made can seem unstable, most of all where that element is among its competing phases.", "r²SCAN can give a metal moments that are too large, or that the real one lacks, and can choose the wrong order."], "caution": "The crystal's structure or ground state is in some doubt; see the notes after the results.", "values": {"mean_charges_e": {"Ca": 1.03, "La": 0.54, "Y": 0.56, "Fe": -2.7}, "charges_of_unlike_sites_e": {"Y": {"from": 0.53, "to": 0.59}}, "mean_basin_volumes_Å3": {"Ca": 21.7, "La": 34.4, "Y": 33.3, "Fe": 40.6}}, "structure": {"cell": {"a": 5.484, "c": 5.434}, "sites": [["Ca", "1a", 0, 0, 0], ["La", "1c", 0.5, 0.5, 0], ["Y", "2e", 0, 0.5, 0.5], ["Fe", "1d", 0.5, 0.5, 0.5]], "relaxed_in": "r²SCAN", "starting_structure": "a calculated one from the Alexandria database"}, "ground_state": {"method": "r²SCAN", "program": "our DFT code", "energy_above_hull_meV_per_atom": 180, "magnetic_order": "antiferromagnetic"}, "notes_on_the_results": {"notes": ["The remaining notes are on the crystal's structure and ground state.", "In its magnetic order, a distortion strains the crystal by up to 1.6%, which is averaged out in the structure that is given."]}, "run_times": {"this_property": ["Our DFT code, r²SCAN single point with Bader charges (10 atoms, 384 k-points, spin-polarised): 48 s on 16 vCPUs (AMD EPYC)."]}}